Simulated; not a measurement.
{"material": "amorphous Zr₀.₆Si₀.₄O₁.₄₅N₀.₃₆ on 4H-SiC", "family": "amorphous insulators on GaN and silicon carbide", "design": {"channel": "4H-SiC", "host": "Zr", "guest": "Si", "share": 0.4, "nitrogen": 0.2}, "what": "one cell of amorphous Zr₀.₆Si₀.₄O₁.₄₅N₀.₃₆", "formula": "Zr23N14O55Si15", "method": "Quenched from the melt with the learned potential PET-MAD, which also gave the vibrations, and relaxed with its cell in r²SCAN (our DFT code). The gap with vibrations is from one snapshot, so its difference from the gap at rest is noisy. A gap is at Γ. It passes over one filled level for every 20 anions, and up to as many empty ones that are spread over fewer than ten atoms. The optical permittivity is from r²SCAN in VASP.", "check_against_measurements": {"summary": "Barriers for holes were compared with 18 photoemission values from three groups, mostly of simple oxides on GaN. A change of insulator within one group's values was 0.63 eV off, against 1.03 eV for predicting no change, but among the metal oxides alone it was hardly better than predicting no change. Barriers for electrons failed the same check (1.6 eV off, no better than no change), and oxynitrides, the interface's own dipole and the other properties are unchecked.", "properties": {"barrier for holes": {"bar": "missed, with an error in a change of 0.63 eV, where 0.5 was allowed and predicting no change gives 1.03", "least_change_taken_as_resolved": "0.65 eV"}}, "failed": {"barrier for electrons": "an error in a change of 1.63 eV, against a bar of 0.50 and 1.60 for predicting no change"}}, "known_limit": "Against 12 measured cases on GaN and SiC, ten of this method's conduction edges were within about 0.8 eV, as often high as low. MgO's was about 3 eV too low, and that of an oxide of Al and Ti 1.5 eV too high. So a change in the barrier for electrons between insulators was no better than predicting none.", "caveats": ["By our own rule, a cell is partly crystallised if its cations' strongest Bragg peak is over half a perfect crystal's. Glassy ones have 0.15 to 0.4 of it, and some lie between.", "The hybrid's gaps of these glasses can miss those of real films by about 2 eV either way. Silica's is 9.9 eV against a measured 8.9 (Afanas'ev and Stesmans, 2000), and MgO's barriers on GaN are 2.3 eV for holes and 0.1 for electrons, against a measured 1.2 and 2.8 (Supardan and colleagues, 2019)."], "quench_ps": 13.8, "partly_crystallised": false, "density_g_cm3": 4.069, "optical_permittivity_zz": 3.771, "gap_ev": {"r2scan": 3.627, "hse06": 4.558, "dielectric_dependent_pbe0": 5.452, "dielectric_dependent_pbe0_with_vibrations": 5.454}, "cations": {"Si": {"anions_around": 4.0, "median_bond_angstrom": 1.659}, "Zr": {"anions_around": 5.783, "median_bond_angstrom": 2.134}}, "largest_force_left_ev_angstrom": 0.05, "structure_from_learned_potential": {"lattice_angstrom": [[11.357, 0.0, 0.0], [0.0, 11.357, 0.0], [0.0, 0.0, 11.357]], "sites_fractional": [["O", 0.8037, 0.97, 0.8846], ["O", 0.3423, 0.9034, 0.4044], ["O", 0.0372, 0.8421, 0.4491], ["O", 0.583, 0.8397, 0.0258], ["N", 0.4759, 0.9365, 0.2143], ["O", 0.219, 0.9279, 0.0516], ["Zr", 0.5876, 0.5684, 0.3288], ["Zr", 0.1868, 0.7978, 0.9572], ["Zr", 0.5468, 0.5133, 0.7508], ["O", 0.4744, 0.6982, 0.4183], ["Zr", 0.4025, 0.7774, 0.2701], ["O", 0.3461, 0.1839, 0.4797], ["N", 0.0608, 0.1643, 0.1406], ["Zr", 0.0762, 0.3385, 0.2237], ["Zr", 0.8788, 0.5982, 0.7627], ["O", 0.4939, 0.2132, 0.294], ["Si", 0.394, 0.9512, 0.795], ["O", 0.9231, 0.7525, 0.2517], ["O", 0.5238, 0.6271, 0.8999], ["O", 0.1567, 0.9661, 0.5951], ["Si", 0.7972, 0.2814, 0.5631], ["Si", 0.4863, 0.7385, 0.5581], ["Zr", 0.7229, 0.065, 0.3663], ["O", 0.6565, 0.2923, 0.5467], ["N", 0.0028, 0.5074, 0.654], ["N", 0.7603, 0.3199, 0.0569], ["Zr", 0.7653, 0.1366, 0.0582], ["O", 0.5739, 0.8513, 0.5622], ["O", 0.7289, 0.5109, 0.765], ["N", 0.9803, 0.5857, 0.4142], ["Si", 0.8976, 0.8687, 0.9146], ["O", 0.0818, 0.1824, 0.6263], ["O", 0.4556, 0.3869, 0.6282], ["O", 0.4801, 0.8387, 0.8197], ["Zr", 0.5025, 0.2066, 0.9162], ["N", 0.1424, 0.1383, 0.9044], ["Si", 0.9834, 0.8423, 0.1587], ["N", 0.9029, 0.3982, 0.2605], ["O", 0.1538, 0.3823, 0.8365], ["Si", 0.0221, 0.6158, 0.5577], ["N", 0.9368, 0.4639, 0.8778], ["O", 0.0607, 0.367, 0.4189], ["O", 0.6609, 0.0384, 0.67], ["Zr", 0.396, 0.3396, 0.218], ["Zr", 0.7965, 0.0922, 0.7549], ["Si", 0.9359, 0.4413, 0.3996], ["Si", 0.0444, 0.2008, 0.9966], ["O", 0.2536, 0.9056, 0.8046], ["O", 0.7642, 0.2011, 0.2424], ["O", 0.8681, 0.7371, 0.8729], ["Zr", 0.037, 0.3465, 0.7107], ["O", 0.9421, 0.0101, 0.6857], ["Zr", 0.4993, 0.2818, 0.4757], ["Zr", 0.0872, 0.6476, 0.2696], ["O", 0.6928, 0.1804, 0.8818], ["O", 0.234, 0.7238, 0.3195], ["O", 0.2593, 0.0741, 0.2227], ["O", 0.243, 0.3075, 0.2927], ["N", 0.3534, 0.7338, 0.9974], ["O", 0.7108, 0.9822, 0.1907], ["O", 0.8368, 0.1607, 0.4923], ["O", 0.0529, 0.9429, 0.2268], ["Zr", 0.2777, 0.0903, 0.0219], ["Si", 0.4924, 0.765, 0.9417], ["O", 0.225, 0.3576, 0.6266], ["O", 0.3576, 0.7683, 0.6056], ["O", 0.5917, 0.0813, 0.0455], ["O", 0.9131, 0.1819, 0.9403], ["Zr", 0.1784, 0.2397, 0.4812], ["O", 0.6667, 0.4279, 0.252], ["Si", 0.0764, 0.4569, 0.9302], ["Zr", 0.7691, 0.355, 0.8753], ["O", 0.9093, 0.7036, 0.6018], ["O", 0.0354, 0.8897, 0.8698], ["Zr", 0.8576, 0.7615, 0.4261], ["O", 0.3616, 0.4914, 0.7929], ["N", 0.0846, 0.1153, 0.3834], ["O", 0.5152, 0.6605, 0.2037], ["O", 0.4643, 0.4274, 0.3714], ["Zr", 0.408, 0.0526, 0.3382], ["O", 0.0685, 0.3493, 0.0323], ["N", 0.5606, 0.0685, 0.4588], ["Si", 0.5543, 0.9906, 0.5879], ["O", 0.133, 0.5041, 0.1969], ["Zr", 0.3465, 0.5557, 0.9631], ["O", 0.3755, 0.2602, 0.7992], ["O", 0.3938, 0.2331, 0.0607], ["O", 0.5829, 0.373, 0.864], ["O", 0.7209, 0.6571, 0.3932], ["O", 0.1597, 0.5749, 0.9532], ["Zr", 0.1086, 0.0241, 0.7575], ["Si", 0.5869, 0.9536, 0.1178], ["Zr", 0.9841, 0.0112, 0.5005], ["Si", 0.1146, 0.0707, 0.2453], ["O", 0.8997, 0.8908, 0.0576], ["Si", 0.3378, 0.3673, 0.7147], ["N", 0.8248, 0.9375, 0.4292], ["O", 0.4325, 0.0054, 0.6668], ["O", 0.8428, 0.4009, 0.4982], ["O", 0.3907, 0.4703, 0.1003], ["O", 0.1516, 0.668, 0.5655], ["O", 0.5514, 0.6298, 0.6223], ["Si", 0.773, 0.3462, 0.2044], ["O", 0.0778, 0.747, 0.103], ["Zr", 0.2159, 0.8219, 0.5084], ["N", 0.8461, 0.2732, 0.7071], ["N", 0.4063, 0.0508, 0.9037]]}, "structure_after_r2scan": {"lattice_angstrom": [[11.249, -0.257, -0.16], [-0.257, 11.458, -0.161], [-0.16, -0.161, 11.393]], "sites_fractional": [["O", 0.8228, 0.9869, 0.9126], ["O", 0.3441, 0.9088, 0.4065], ["O", 0.0409, 0.8607, 0.4534], ["O", 0.5843, 0.8386, 0.029], ["N", 0.4866, 0.9367, 0.2231], ["O", 0.2185, 0.922, 0.0388], ["Zr", 0.5902, 0.5691, 0.3277], ["Zr", 0.1847, 0.7793, 0.9585], ["Zr", 0.5501, 0.5128, 0.7528], ["O", 0.4833, 0.6962, 0.4235], ["Zr", 0.4087, 0.7754, 0.2808], ["O", 0.3482, 0.1853, 0.473], ["N", 0.0532, 0.1671, 0.1303], ["Zr", 0.076, 0.3426, 0.2162], ["Zr", 0.8708, 0.6037, 0.7665], ["O", 0.4959, 0.2126, 0.2937], ["Si", 0.3907, 0.9407, 0.7936], ["O", 0.9296, 0.7445, 0.2597], ["O", 0.5245, 0.6269, 0.9007], ["O", 0.1619, 0.9914, 0.6058], ["Si", 0.8018, 0.2778, 0.565], ["Si", 0.4919, 0.7407, 0.5632], ["Zr", 0.7186, 0.0615, 0.364], ["O", 0.6695, 0.3145, 0.5327], ["N", 0.0095, 0.5281, 0.6732], ["N", 0.7639, 0.3176, 0.0631], ["Zr", 0.7668, 0.137, 0.0594], ["O", 0.5816, 0.8564, 0.566], ["O", 0.7282, 0.4983, 0.7527], ["N", 0.9925, 0.5882, 0.4262], ["Si", 0.8806, 0.8596, 0.9151], ["O", 0.0564, 0.1997, 0.5815], ["O", 0.4628, 0.3816, 0.6296], ["O", 0.4806, 0.8367, 0.8223], ["Zr", 0.503, 0.2025, 0.9148], ["N", 0.1345, 0.1283, 0.9026], ["Si", 0.9761, 0.8237, 0.1537], ["N", 0.9055, 0.398, 0.2697], ["O", 0.1174, 0.3708, 0.829], ["Si", 0.0224, 0.6298, 0.5719], ["N", 0.9198, 0.4908, 0.901], ["O", 0.0852, 0.3822, 0.4088], ["O", 0.6661, 0.0454, 0.6775], ["Zr", 0.4027, 0.3386, 0.2139], ["Zr", 0.8064, 0.0984, 0.7688], ["Si", 0.954, 0.4431, 0.4053], ["Si", 0.0424, 0.2054, 0.9866], ["O", 0.2506, 0.8805, 0.7979], ["O", 0.7588, 0.2031, 0.2466], ["O", 0.8174, 0.7547, 0.8386], ["Zr", 0.0323, 0.3533, 0.6787], ["O", 0.946, 0.0161, 0.694], ["Zr", 0.5063, 0.2831, 0.4714], ["Zr", 0.0902, 0.644, 0.2737], ["O", 0.6887, 0.1796, 0.8847], ["O", 0.2385, 0.7226, 0.3266], ["O", 0.2517, 0.068, 0.2157], ["O", 0.2454, 0.3029, 0.2785], ["N", 0.3542, 0.7274, 0.9966], ["O", 0.7222, 0.9856, 0.1825], ["O", 0.8279, 0.157, 0.4923], ["O", 0.0329, 0.9465, 0.2004], ["Zr", 0.2739, 0.0859, 0.0211], ["Si", 0.4917, 0.7627, 0.9411], ["O", 0.2271, 0.3496, 0.626], ["O", 0.3622, 0.7729, 0.6], ["O", 0.5891, 0.0775, 0.046], ["O", 0.908, 0.2004, 0.9289], ["Zr", 0.1823, 0.2436, 0.4642], ["O", 0.6648, 0.4269, 0.2514], ["Si", 0.0624, 0.4583, 0.9269], ["Zr", 0.77, 0.359, 0.8832], ["O", 0.9055, 0.7105, 0.603], ["O", 0.0239, 0.8639, 0.8759], ["Zr", 0.8649, 0.7698, 0.4314], ["O", 0.3616, 0.477, 0.7956], ["N", 0.0792, 0.1157, 0.3689], ["O", 0.5145, 0.6622, 0.208], ["O", 0.4674, 0.4271, 0.3729], ["Zr", 0.4054, 0.0537, 0.3353], ["O", 0.0695, 0.3516, 0.0273], ["N", 0.5604, 0.0732, 0.4654], ["Si", 0.5569, 0.9939, 0.5921], ["O", 0.1362, 0.5063, 0.1925], ["Zr", 0.3496, 0.5487, 0.9634], ["O", 0.3766, 0.2496, 0.7927], ["O", 0.3985, 0.2295, 0.0579], ["O", 0.5841, 0.3751, 0.8731], ["O", 0.7277, 0.6552, 0.3965], ["O", 0.1636, 0.5674, 0.9479], ["Zr", 0.1074, 0.9974, 0.7741], ["Si", 0.5902, 0.9535, 0.1189], ["Zr", 0.9849, 0.0296, 0.5021], ["Si", 0.1043, 0.0704, 0.2308], ["O", 0.8768, 0.8291, 0.0528], ["Si", 0.3446, 0.3557, 0.7114], ["N", 0.8239, 0.9402, 0.4257], ["O", 0.434, 0.9979, 0.6694], ["O", 0.8878, 0.3842, 0.5156], ["O", 0.3928, 0.4667, 0.1008], ["O", 0.1455, 0.7021, 0.5892], ["O", 0.5486, 0.6358, 0.635], ["Si", 0.7711, 0.3452, 0.21], ["O", 0.0815, 0.7393, 0.1078], ["Zr", 0.2182, 0.844, 0.5217], ["N", 0.8466, 0.2731, 0.7102], ["N", 0.3952, 0.0464, 0.8998]]}, "run_times": ["r²SCAN and HSE06 on the channel's crystal in our DFT code (8 atoms): 8 s on 16 vCPUs (Intel Xeon).", "melt, quench and vibrations of the glass with PET-MAD, 6 runs (107 atoms): 1,816 to 1,917 s each on 4 vCPUs (AMD EPYC).", "r²SCAN relaxation of the glass in our DFT code, 6 runs (107 atoms): 194 to 818 s each on 16 vCPUs (Intel Xeon).", "levels of the glass in our DFT code, once with HSE06 and twice with dielectric-dependent PBE0, 6 runs (107 atoms): 293 to 1,226 s each on 16 vCPUs (Intel Xeon).", "melt and quench of the insulator on the channel with PET-MAD, 10 runs (278 atoms): 1,260 to 1,897 s each on 16 vCPUs (AMD EPYC).", "r²SCAN relaxation of the stack in our DFT code, 10 runs (374 atoms): 201 to 649 s each on 16 vCPUs (Intel Xeon)."]}